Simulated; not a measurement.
{"formula": "K2NaInF6", "space_group": "Fm-3m", "property": "electric field gradients and quadrupole couplings", "method": {"name": "r²SCAN", "program": "dft", "known_error": "In our tests on 74 crystals, 83 quadrupole couplings of various elements lay typically 10% from the measured ones, and within 25% four times in five, though small ones can be far off."}, "notes": ["The gradients are for atoms at rest. Vzz is the tensor's principal value of largest size.", "Spin–orbit coupling is left out, which can move the gradients at and beside In. In our tests it moved some heavy elements' by next to nothing, and Bi's in Bi₂Se₃ by over half.", "The remaining notes are on the crystal's structure and ground state.", "A real form can lie above another if it is made at high pressure or temperature. DFT can also misrank two forms, as r²SCAN puts rutile above anatase, and hcp Co above bcc.", "The gap of a halide in r²SCAN is typically 25 to 35% too narrow, by our tests."], "values": {"sites": {"K": {"Vzz_1e21_V_per_m2": 0.0}, "Na": {"Vzz_1e21_V_per_m2": 0.0}, "In": {"Vzz_1e21_V_per_m2": 0.0}, "F": {"Vzz_1e21_V_per_m2": 6.29, "asymmetry": 0.0, "Vzz_axis": "along ⟨100⟩ (along its bonds to In and Na)"}}}, "structure": {"cell": {"a": 8.539}, "sites": [["K", "8c", 0.25, 0.25, 0.25], ["Na", "4a", 0, 0, 0], ["In", "4b", 0.5, 0.5, 0.5], ["F", "24e", 0.258, 0, 0]], "relaxed_in": "r²SCAN", "starting_structure": "a calculated one from the Materials Project"}, "ground_state": {"method": "r²SCAN", "program": "dft", "energy_above_hull_meV_per_atom": 10, "magnetic_order": "none"}, "notes_on_the_results": {"notes": ["Among the atoms of F, Vzz lies along 3 different directions.", "By Löwdin's projections, F's p orbital along the axis of Vzz holds 1.84 electrons, and the two across it 1.95 each on average. These counts move charge from anions to cations, so they compare only between sites with like neighbours, and to about 0.03 electron. In our tests an imbalance of under 0.2 electron followed the gradient poorly.", "The remaining notes are on the crystal's structure and ground state.", "The crystal lies 10 meV per atom above another structure of this formula, one from OQMD in space group P2_1/c."]}, "run_times": {"this_property": ["r²SCAN single point with electric field gradients (10 atoms, 6×6×6 k-mesh): 7 s on 4 vCPUs (AMD EPYC).", "r²SCAN single point (10 atoms, 6×6×6 k-mesh): 7 s on 4 vCPUs (AMD EPYC).", "Together these used 56 vCPU-seconds."]}}